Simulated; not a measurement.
{"formula": "Sc11Nb3O24", "space_group": "P1", "property": "point defect", "of": {"defect": "Cl on O's site", "site": ["O", "1a", 0.4749, 0.1511, 0.0073]}, "method": {"name": "r²SCAN supercell at one k-point, searched from several starting structures in PBEsol, relaxed in VASP, given its energies by single points in our DFT code, corrected for its size, and set against HSE06's band edges", "program": "VASP 6.6.1 for the supercells' structures, with our DFT code for their energies, our DFT code for the band edges and the permittivity, and pydefect 0.10.1 for the correction", "known_error": "Twenty donors' levels were 0.15 eV from measured ones on average, but the seven deeper than 0.1 eV were 0.4 off and the worst 1.4; formation energies were 0.5 eV off for Schottky and Frenkel pairs, nearly all in halides, and a like calculation of neutral oxygen vacancies was 0.8 eV off. All those tests but the oxygen vacancies' had VASP's energies for the supercells, and not our DFT code's. The cells weren't relaxed again in our DFT code, which would usually change the energies only slightly."}, "notes": ["Only the nearest neighbours are listed, so longer bonds may be left out. In such a compound of Nb, HSE06's gap may be too wide as well as too narrow, and the levels' depths err with it. The edges' error also passes into the formation energies of charged states, and of those with a shallow or localised carrier.", "The remaining notes are on the crystal's structure and ground state.", "In a wide-gap oxide of Ti, V, Nb, Ta, Mo or W, the gap in r²SCAN is typically 0 to 15% below the measured edge of absorption, by our tests."], "caution": "Some of these results are doubtful; see the notes after them.", "values": {"host_band_gap_eV": 4.8, "stable_charges": [1], "further_charges_may_be_stable": true, "transition_levels": [], "formation_energy_with_fermi_level_at_valence_band_top_eV": {"+1": -1.8}, "formation_energy_with_fermi_level_in_mid_gap_eV": 0.6, "growth_for_these_energies": {"favours_the_defect": "most", "chemical_potentials_from_elements_at_0_K_eV": {"Cl": -2.13, "O": -3.91}, "in_equilibrium_with": ["the phases into which the crystal would decompose, in its place", "solid Sc₂O₃ from the Materials Project", "solid ScNbO₄ from the Materials Project", "solid ScOCl (structure by analogy)", "solid ScNb₃O₆ from our own calculations"]}}, "structure": {"cell": {"a": 7.866, "b": 7.887, "c": 7.921, "alpha": 71.33, "beta": 72.25, "gamma": 72.31}, "sites": [["Sc", "1a", 0, 0, 0], ["Sc", "1a", 0.02, 0.7955, 0.6767], ["Sc", "1a", 0.1776, 0.3567, 0.8835], ["Sc", "1a", 0.2123, 0.1602, 0.5556], ["Sc", "1a", 0.3159, 0.971, 0.2177], ["Sc", "1a", 0.4994, 0.4954, 0.4864], ["Sc", "1a", 0.5347, 0.2833, 0.176], ["Sc", "1a", 0.6789, 0.8613, 0.3817], ["Sc", "1a", 0.7099, 0.6495, 0.0634], ["Sc", "1a", 0.8231, 0.4649, 0.7112], ["Sc", "1a", 0.8914, 0.1789, 0.3511], ["Nb", "1a", 0.0995, 0.5815, 0.2858], ["Nb", "1a", 0.3928, 0.6759, 0.8419], ["Nb", "1a", 0.6062, 0.0791, 0.7762], ["O", "1a", 0.0194, 0.2416, 0.7842], ["O", "1a", 0.0208, 0.3498, 0.4033], ["O", "1a", 0.0982, 0.1642, 0.1095], ["O", "1a", 0.1123, 0.9897, 0.4583], ["O", "1a", 0.1904, 0.8041, 0.1544], ["O", "1a", 0.2032, 0.8935, 0.7818], ["O", "1a", 0.2502, 0.5063, 0.0333], ["O", "1a", 0.2794, 0.5882, 0.6887], ["O", "1a", 0.3298, 0.4332, 0.3643], ["O", "1a", 0.3787, 0.2137, 0.6912], ["O", "1a", 0.4371, 0.0641, 0.3713], ["O", "1a", 0.4749, 0.1511, 0.0073], ["O", "1a", 0.52, 0.7443, 0.285], ["O", "1a", 0.5157, 0.8382, 0.8952], ["O", "1a", 0.588, 0.6626, 0.6169], ["O", "1a", 0.6056, 0.4887, 0.9466], ["O", "1a", 0.6918, 0.3027, 0.6441], ["O", "1a", 0.6911, 0.4024, 0.2686], ["O", "1a", 0.742, 0.9841, 0.5552], ["O", "1a", 0.7774, 0.0793, 0.1919], ["O", "1a", 0.8303, 0.9384, 0.8685], ["O", "1a", 0.8809, 0.7072, 0.1903], ["O", "1a", 0.9333, 0.5636, 0.8676], ["O", "1a", 0.9698, 0.6586, 0.5079]], "relaxed_in": "r²SCAN", "starting_structure": "a calculated one from the Materials Project"}, "ground_state": {"method": "r²SCAN", "program": "our DFT code", "energy_above_hull_meV_per_atom": 8, "magnetic_order": "none"}, "notes_on_the_results": {"notes": ["Charges from +1 to −1 were calculated, in a supercell of 114 atoms whose images lie 9.3 Å apart. There, at one mean-value k-point, away from Γ, VASP relaxed twelve defect structures with PBEsol, and then, with r²SCAN, the best at each charge that the defect held. A relaxation stops, often at its first step in the second functional, once it is predicted to gain under 4 meV more in the first or 8 meV in the second, and that gain is counted. One that runs out of steps may have up to 50 meV left. The size correction (after Kumagai and Oba) uses a static permittivity of 25 to 35 by axis. Of three sites it is on the one that is lowest at a charge of +1, by 0.27 and 0.57 eV in PBEsol. Its other charges were started only there, and on another site its levels may differ. Of the 24 sites that O has, only three were calculated.", "Aligned by the mean electrostatic potential, HSE06's valence-band top lies 0.67 eV below r²SCAN's, and its conduction-band bottom 0.46 eV above r²SCAN's, whose gap is 3.67 eV with the supercell's settings. Unless it is said below, a deep level stays put while those edges move, so its depth changes by that edge's shift.", "The formation energies and levels are from single points in our DFT code with r²SCAN, at the same k-point, on the structures that VASP relaxed: the perfect cell's and the defect's at charges of +1 and −1, and also as the trapped electron distorts it. The elements' energies are our DFT code's too, as the chemical potentials are. The structures, the spins, the orbitals that decide which states count and the relaxation that follows a capture are VASP's. So are r²SCAN's own gap and band edges above, and the energy by which the perfect crystal traps a carrier, which therefore compares only roughly with the energies here. Any other structure's energy is VASP's, plus the two codes' difference at the nearest of those charges.", "It isn't known whether the defect can turn negative.", "At a charge of +1, it has 3 Sc at 2.40 to 2.70 Å, 1 Nb at 2.44 Å and 5 O at 2.74 to 2.84 Å, where O had 1 Nb at 1.97 Å, 3 Sc at 2.16 to 2.67 Å and 5 O at 2.68 to 2.99 Å. At a charge of 0 the defect has the localised electron. 72% of its orbital is on one Nb. The Nb's 5 bonds to O, of 1.86 to 2.02 Å, lengthen by between 0.00 and 0.09 Å, and its bond to Cl, of 2.44 Å, shortens by 0.03 Å.", "These energies put the crystal 8 meV per atom above its competing phases of other formulas, which is within the functional's error, so it is taken as level with them, which narrows the chemical potentials' range or fixes them.", "The following capture's numbers are only for information, and aren't settled, since the energy of one of its two charges isn't. At a charge of 0 the defect can capture a hole from the valence-band top, which frees 4.13 eV. The atoms then move, by 1.7 amu^½ Å in mass-weighted distance, and give 0.82 eV to phonons, so the emission peaks at 3.30 eV. Of that relaxation, 0.28 eV is the correction for the cell's size, mostly for the ions' polarisation beyond it. The motion and its forces are only those within the cell. By the forces that set off that motion, the phonons' mean energy is 77 meV, and so the Huang–Rhys factor is 11. That makes the band 0.59 eV wide at half its height in the cold, and 0.62 eV at 300 K. The two states' parabolas cross 3.3 eV up, which is the classical barrier to capture without light. Any error in HSE06's gap passes into these energies.", "At a charge of −1 the extra electrons spread widely from each of the search's usual starting structures that settled in PBEsol, whose conduction band lies too low. A DX centre isn't ruled out.", "These further numbers aren't settled. A state at a charge of 0 isn't counted, since some of the charge is in a band. If it is counted, then by r²SCAN's own states, at +1, 0 and −1, without the trapped one, (+1/0) lies 0.31 eV below the conduction-band bottom. A carrier in a wide orbital is counted from its band edge there, and moves with it from r²SCAN to HSE06. The energy of so spread an electron depends on the cell. At its one k-point, the perfect crystal's lowest empty level lies 0.00 eV above the conduction-band bottom.", "An electron traps itself beside it by 0.77 eV, and in the perfect crystal by 0.76 eV, both by VASP, so the defect hardly binds it, and the energy and levels at a charge of 0 aren't counted.", "These numbers aren't settled, and are only for information. With the Fermi level at the valence-band top, the formation energy came out at 2.32 eV at a charge of 0. A localised carrier's energy is from an orbital of the distorted cell without it, and moves with its band edge from r²SCAN to HSE06. Counted from the valence-band top, the runs put the level (+1/0) at 4.13 eV.", "Cl₂ and O₂ are taken as no richer than at 1000 K and 1 bar, and all else is at 0 K. With the Fermi level less than 1.80 eV above the valence-band top its energy is below zero, so it would form until it had pushed the Fermi level back. The supercell's shape and volume were held, and the strain around this Cl reaches its images, so the formation energies may be too high or too low."]}, "run_times": {"this_property": ["Our DFT code, r²SCAN single point (38 atoms, 3×3×3 k-mesh): 71 s on 4 vCPUs (AMD EPYC).", "Our DFT code, HSE06 single point with band energies (38 atoms, 12 k-points, bands at 3 k-points): 5.1 min on 16 vCPUs (Intel Xeon).", "Our DFT code, r²SCAN single point with band energies (38 atoms, 60 k-points, bands at 4 k-points): 29 s on 16 vCPUs (AMD EPYC).", "Our DFT code, r²SCAN DFPT Γ-point phonons, permittivity and Born charges with their ground state (38 atoms, 3×3×3 k-mesh, further k-points of its own for the field's response): 4.9 min on 16 vCPUs (AMD EPYC).", "pydefect, finite-size charge corrections, 16 runs: 2 to 7 s each on 4 vCPUs, summing to 61 s.", "Our DFT code, r²SCAN single point, 4 runs (114 atoms, 1 k-point): from 64 s to 2.2 min (both of those: charged cell) on 4 vCPUs (Intel Xeon), summing to 6.1 min.", "Our DFT code, r²SCAN single point with band energies (38 atoms, 60 k-points, bands at 13 k-points): 2.0 min on 4 vCPUs (Intel Xeon).", "Its runs, timed or not, include those on the perfect crystal, and any on an element, but not those behind its hull of competing phases."]}}